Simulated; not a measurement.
{"formula": "MgInTe2", "space_group": "R-3m", "property": "electric field gradients and quadrupole couplings", "method": {"name": "r²SCAN+rVV10", "program": "dft", "known_error": "In our tests on 74 crystals, 83 quadrupole couplings of various elements lay typically 10% from the measured ones, and within 25% four times in five, though small ones can be far off."}, "notes": ["The gradients are for atoms at rest. Vzz is the tensor's principal value of largest size. A coupling is the size of eQVzz/h, for the isotope's tabulated quadrupole moment Q (Stone, IAEA, INDC(NDS)-0833, 2021).", "Spin–orbit coupling is left out, which can move the gradients at and beside In and Te. In our tests it moved some heavy elements' by next to nothing, and Bi's in Bi₂Se₃ by over half."], "caution": "Some of these results are doubtful; see the notes after them.", "values": {"sites": {"Mg": {"Vzz_1e21_V_per_m2": 0.0}, "In": {"Vzz_1e21_V_per_m2": -0.2, "asymmetry": 0.0, "Vzz_axis": "along c", "isotope": "115In", "quadrupole_coupling_size_MHz": 3.7, "highest_NQR_line_MHz": 0.617}, "Te": {"Vzz_1e21_V_per_m2": 6.33, "asymmetry": 0.0}}}, "structure": {"cell": {"a": 4.269, "c": 21.287}, "sites": [["Mg", "3a", 0, 0, 0], ["In", "3b", 0, 0, 0.5], ["Te", "6c", 0, 0, 0.2552]], "relaxed_in": "r²SCAN+rVV10", "starting_structure": "a calculated one from the Alexandria database"}, "ground_state": {"method": "r²SCAN+rVV10", "program": "dft", "energy_above_hull_meV_per_atom": 76, "magnetic_order": "none"}, "notes_on_the_results": {"notes": ["By Löwdin's projections, In's p orbital along the axis of Vzz holds 0.53 electrons, and the two across it 0.49 each on average. These counts move charge from anions to cations, so they compare only between sites with like neighbours, and to about 0.03 electron. In our tests an imbalance of under 0.2 electron followed the gradient poorly.", "At Mg, Vzz is under 0.005 in size, and is counted as zero.", "At Te, a coarser mesh of k-points may change the gradient by up to a quarter, or by 0.04 × 10²¹ V/m² where it is small."]}, "run_times": {"this_property": ["r²SCAN+rVV10 single point with electric field gradients, 2 runs (4 atoms): 8 s (4,000 k-points) and 24 s (8,788 k-points) on 16 vCPUs (Intel Xeon).", "r²SCAN+rVV10 single point (4 atoms, 2,048 k-points): 23 s on 4 vCPUs (AMD EPYC).", "Together these used 10 vCPU-minutes."]}}